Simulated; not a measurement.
{"formula": "RbLiMg2Cl6", "space_group": "C2/c", "property": "band gap", "method": {"name": "HSE06, without phonons or spin–orbit coupling, but for the values that name the coupling", "program": "dft"}, "notes": ["Coordinates of k are in the reciprocal axes of the conventional cell."], "caution": "The crystal's structure or ground state is in some doubt; see the notes after the results.", "values": {"band_gap_eV": 6.29, "gap_type": "indirect", "valence_top_at": "zone-boundary point k = (1, 0, 0)", "conduction_bottom_at": "Γ", "least_direct_gap_eV": 6.35, "least_direct_gap_at": "Γ", "band_gap_with_spin_orbit_eV": 6.29}, "structure": {"cell": {"a": 13.52, "b": 11.972, "c": 7.582, "beta": 113.23}, "sites": [["Rb", "4e", 0, 0.1656, 0.25], ["Li", "4e", 0, 0.8227, 0.25], ["Mg", "8f", 0.1935, 0.4336, 0.1821], ["Cl", "8f", 0.1213, 0.2729, 0.0121], ["Cl", "8f", 0.1199, 0.0587, 0.6737], ["Cl", "8f", 0.1382, 0.4211, 0.4478]], "relaxed_in": "r²SCAN+rVV10", "starting_structure": "a calculated one from the Alexandria database"}, "ground_state": {"method": "r²SCAN+rVV10", "program": "dft", "energy_above_hull_meV_per_atom": 110, "band_gap_eV": 5.51, "magnetic_order": "none"}, "notes_on_the_results": {"notes": ["Spin–orbit coupling doesn't change the gap in r²SCAN on this structure, and so is taken not to change HSE06's.", "The remaining notes are on the crystal's structure and ground state.", "The crystal's relaxation moved far from the starting structure."], "on_the_method": {"known_error": "In our tests on 19 halides to which it gave over 6 eV, HSE06 was 2 eV narrower than the measured gap on average."}}, "run_times": {"this_property": ["HSE06 single point with band energies (20 atoms, 12 k-points, bands at 3 k-points): 17 s on 16 vCPUs (Intel Xeon).", "r²SCAN single point (20 atoms, 18 k-points): 20 s on 4 vCPUs (Intel Xeon).", "r²SCAN single point (20 atoms, 75 k-points): 10 s on 16 vCPUs (Intel Xeon).", "r²SCAN single point with band energies (20 atoms, 18 k-points, bands at 66 k-points): 21 s on 16 vCPUs (Intel Xeon).", "r²SCAN single point with band energies (20 atoms, 18 k-points, bands at 10 k-points): 26 s on 4 vCPUs (Intel Xeon).", "r²SCAN+SOC single point with band energies (20 atoms, 18 k-points, with a search for the band edges over many further k-points): 29 s on 16 vCPUs (Intel Xeon).", "Together these used 24 vCPU-minutes.", "Of these, the runs added for a study of the band edges with spin–orbit coupling (methods run: r²SCAN, r²SCAN+SOC) used 19 vCPU-minutes.", "A calculation may also rest on runs that weren't added for it."]}}